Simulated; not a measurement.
{"formula": "NH4ZnBr3", "space_group": "P1", "property": "orbital make-up of the electronic states", "method": {"name": "r²SCAN+rVV10, with Löwdin's projections of the states", "program": "our DFT code", "known_error": "In our tests on 61 crystals, our DFT code and VASP agreed within 0.05 eV on a centre and 1 point on a share nine times in ten, but another choice of orbitals often changes a share by 10 to 60% of itself, and typically moves a centre by 0.1 eV, or by 0.3 for an early metal's d and 0.7 for a metal's p."}, "notes": ["Our DFT code projects the states on free atoms' orbitals, made orthogonal by Löwdin's method, and our own script averages over energy, so counts and shares are approximate.", "A shell's centre is the mean energy of the middle 80% of its filled states, over all its element's atoms, and its marks are the means around their 10% and 90% points. Its count includes its share of the bonds, so a formally empty shell has one too.", "What a shell has below the lowest energy that is counted, as in the 2s bands of N, O and F, is left out, so its count can be short.", "In our tests against measurement (in arXiv:1505.05245 and arXiv:2007.11150), r²SCAN put the d states of Zn and Cd 1.6 to 3.2 eV too high.", "Energies are from the valence-band top, and states are counted down to −12 eV, or −17 for Zn 3d. A shell may have gaps between its marks, so its centre is a mean and needn't be a level. Weight in a distant band can pull a mark far out, and the centre too.", "The shares of the highest filled and the lowest empty state are means over any states that are degenerate with them. Those within 0.3 eV can differ, since a flatter band nearby can outweigh that state.", "These states are calculated without spin–orbit coupling, which would split Br 4p.", "The remaining notes are on the crystal's structure and ground state.", "The gap in r²SCAN+rVV10 is typically 20 to 30% too narrow, by our tests."], "caution": "Some of these results are doubtful; see the notes after them.", "values": {"filled_shells": {"N 2p": {"electrons_per_atom": 4.2, "centre_eV": -8.06, "lower_mark_eV": -8.3, "upper_mark_eV": -7.4}, "H 1s": {"electrons_per_atom": 0.5, "centre_eV": -8.05, "lower_mark_eV": -8.3, "upper_mark_eV": -6.7}, "Zn 3d": {"electrons_per_atom": 10.0, "centre_eV": -5.52, "lower_mark_eV": -5.7, "upper_mark_eV": -4.8}, "Br 4p": {"electrons_per_atom": 5.6, "centre_eV": -1.39, "lower_mark_eV": -3.4, "upper_mark_eV": -0.4}}, "shares_within_0.3_eV_of_the_valence_band_top_percent": {"Br 4p": 96, "Zn 3d": 2, "the rest": 1}, "shares_within_0.3_eV_of_the_conduction_band_bottom_percent": {"Br 4p": 16, "H 1s": 15, "the rest": 68}, "shares_of_the_highest_filled_state_percent": {"Br 4p": 97, "Zn 3d": 2, "the rest": 1}, "shares_of_the_lowest_empty_state_percent": {"H 1s": 17, "Br 4p": 14, "the rest": 69}}, "structure": {"cell": {"a": 6.164, "b": 8.264, "c": 13.984, "alpha": 85.13, "beta": 100.62, "gamma": 89.38}, "sites": [["N", "1a", 0, 0, 0], ["N", "1a", 0.2965, 0.5194, 0.5257], ["N", "1a", 0.664, 0.4494, 0.1425], ["N", "1a", 0.8208, 1.0829, 0.5885], ["H", "1a", -0.185, 0.1518, 0.523], ["H", "1a", 0.0712, 1.0531, 0.0624], ["H", "1a", 0.0733, 0.0422, 0.9433], ["H", "1a", 0.2965, 0.506, 0.453], ["H", "1a", 0.303, 0.4081, 0.5657], ["H", "1a", 0.5384, 0.5279, 0.1487], ["H", "1a", 0.6008, 0.3622, 0.0974], ["H", "1a", 0.7279, 0.3962, 0.2114], ["H", "1a", 0.6843, 1.1079, 0.6181], ["H", "1a", 0.7865, 0.5082, 0.1135], ["H", "1a", 0.4317, 0.5845, 0.5523], ["H", "1a", 0.8233, 0.9611, 0.5779], ["H", "1a", 0.9616, 1.1076, 0.6363], ["H", "1a", 0.8348, 0.0317, 0.9827], ["H", "1a", 1.0209, 0.8752, 1.0099], ["H", "1a", 1.153, 0.5814, 0.5299], ["Zn", "1a", 0.03, 0.6074, 0.8492], ["Zn", "1a", 0.0535, 1.1009, 0.3169], ["Zn", "1a", 0.5048, 0.3221, 0.8124], ["Zn", "1a", 0.5698, 0.7934, 0.3695], ["Br", "1a", 0.2151, 0.2024, 0.1854], ["Br", "1a", 0.3349, 0.9716, 0.4463], ["Br", "1a", 0.3322, 0.6051, 0.2906], ["Br", "1a", 0.3771, 0.602, 0.7858], ["Br", "1a", 0.3546, 0.1724, 0.6763], ["Br", "1a", 0.4885, 0.1837, 0.9665], ["Br", "1a", 0.8, 0.693, 0.5235], ["Br", "1a", 0.7759, 0.9086, 0.2501], ["Br", "1a", 0.87, 0.3089, 0.3837], ["Br", "1a", 0.8929, 0.3452, 0.7943], ["Br", "1a", 0.8577, 0.8583, 0.7871], ["Br", "1a", 1.0933, 0.5912, 0.0239]], "relaxed_in": "r²SCAN+rVV10", "starting_structure": "a calculated one from the Alexandria database"}, "ground_state": {"method": "r²SCAN+rVV10", "program": "our DFT code", "energy_above_hull_meV_per_atom": 12, "magnetic_order": "none"}, "notes_on_the_results": {"notes": ["The rest of the states lies in shells that aren't named, such as most elements' outer s, or in no orbital, as between the atoms. At the conduction-band bottom it is so large that the named shells are a poor description. Most metals' empty p shells aren't projected on, so their neighbours' counts and shares take in part of that weight.", "The remaining notes are on the crystal's structure and ground state.", "The crystal's relaxation moved far from the starting structure."]}, "run_times": {"this_property": ["Our DFT code, r²SCAN+rVV10 single point with density of states (36 atoms, 36 k-points, 252-point k-mesh for the density of states): 6.3 min on 16 vCPUs (Intel Xeon)."]}}